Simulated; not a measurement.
{"reaction": "Co(iPr-amd)3 + H2O → Co(OH)(iPr-amd)2 + HiPr-amd", "what": "Exchange of iPr-amd in tris(N,N'-diisopropylacetamidinato)cobalt with H2O, in the gas", "ligands": {"iPr-amd": "N,N'-diisopropylacetamidinato", "OH": "hydroxo"}, "about": "Each species is calculated as one uncharged molecule in vacuum, in its lowest form found, whatever its form in a real solid, liquid or vapour. Molecules are chosen to fill series, and some have never been made.", "series": ["Exchange of iPr-amd in M(iPr-amd)3 with H2O, in the gas", "Exchange of X in CoX3 with H2O, in the gas"], "method": {"program": "The DFT code, in Gaussian basis sets, with all electrons and scalar relativity (X2C).", "structures": "Shapes, conformers and spins were searched with the learned potential OrbMol-v2. The lowest few of each spin were then relaxed in PBE0-D3(BJ), which also gave the harmonic vibrations. That used x2c-TZVPPall on C and H, and the energies' basis on other atoms.", "energies": "Single points on those structures, each with a search for lower electronic states, in x2c-TZVPPall (quadruple zeta from K on) with added diffuse functions, and with no counterpoise correction. Open shells are unrestricted, and so is a singlet where that lowers it. Each species has the spin that is lowest in ωB97M-V, which is the main method. ωB97M(2) is a double hybrid. Its second-order term can fail badly for a partly filled d shell, above all in the first row.", "thermal_terms": "An ideal gas at 1 bar, of rigid rotors with PBE0-D3(BJ)'s unscaled harmonic vibrations. The entropy of modes under about 100 cm⁻¹ is damped by Grimme's formula. Only one conformer counts, so entropies and free energies of floppy molecules are rough. All the methods share these terms, and the spin–orbit shift.", "charges_and_bond_orders": "Intrinsic charges and spin populations come from the DFT code's own form of intrinsic atomic orbitals, and bond orders are Wiberg–Mayer indices in similar orbitals.", "spin_orbit_coupling": "Only degenerate radicals' first-order lowering is counted, from their PBE0 orbitals, or for a free atom from the DFT code's built-in PBE atom."}, "check_against_measurements": "This reaction counts as unchecked, as the check had too few cases like it. On 30 measured exchange enthalpies (nearly all the mean, per ligand, of replacing all of a centre's halides, methyls or hydrides with HF or water), ωB97M-V is off by a mean of 5 kJ/mol (11%), and passes the marks that were set beforehand.", "check_of_the_search": "Of 139 random reactions that were searched again, with 2.5 times the effort and other random starts, 0 of 263 species and 2 of 32 saddles came out over 4 kJ/mol lower. The largest fall in a barrier was 41 kJ/mol (13%). The reaction enthalpies moved by a mean of 0.1 kJ/mol (0.04%). That leaves out 1 whose repeat hadn't ended.", "doubts": ["Some of these results are doubtful; see the notes after them."], "products_less_reactants": {"enthalpy_at_298_K_kJ_per_mol": {"ωB97M-V": 69.4, "PBE0-D3(BJ)": 33.6, "r²SCAN-D4": 43.1, "ωB97M(2)": 100.7}, "agreement": "The 4 values agree on its sign. They span 67 kJ/mol, or 97% of ωB97M-V's.", "its_parts_kJ_per_mol": {"ωB97M-V electronic energy": 72.0, "spin–orbit shift": 0.0, "PBE0-D3(BJ) zero-point energy": -2.1, "heating to 298 K": -0.5}, "PBE0-D3(BJ)_entropy_at_298_K_J_per_mol_K": 116, "ωB97M-V_Gibbs_energy_at_1_bar_kJ_per_mol": {"298 K": 35, "500 K": 14, "700 K": -7}, "D3(BJ)_dispersion's_part_of_PBE0's_value_kJ_per_mol": 68.4}, "barrier": {"path": "One step, in the reactant's spin, in which one molecule of the co-reactant binds to the centre, and passes a hydrogen to the leaving ligand's donor atom. No other mechanism was searched, and one may be faster. No saddle in the product's spin was searched, nor the crossing to it, so the real rate may be higher or lower by powers of ten. Any complex of the two reactants isn't calculated here. Where a Lewis acid meets a base such as NH3 or H2O, the barrier from their complex can be higher by 100 kJ/mol or more.", "search": "It's the lowest found in 48 tries with the learned potential OrbMol-v2, refined in PBE0-D3(BJ). Only the potential's own saddle, which lies close by, was followed downhill to both sides.", "check_against_measurements": "This kind of step is unchecked, as the check had no such case. A check on 9 measured activation energies (of β-hydride elimination from alkyls of B, Al and Ga, and of the decay of SiH4, Si2H6 and GeH4) missed its marks, as only 5 gave a saddle in PBE0. With ωB97M-V added for such saddles, 9 of the same cases give one, and ωB97M-V is off by a mean of 10 kJ/mol (6.3%), and most on Si2H6, whose saddle lies under its products. Its changes between like molecules are 83% off, and too few are clear for a verdict.", "notes": ["The saddle is a singlet, and leads to products of that spin or to their complex. Reaching the triplet product needs a change of spin, and a saddle in that spin may lie lower."], "from_the_separate_reactants_to_the_saddle_without_tunnelling": {"enthalpy_at_298_K_kJ_per_mol": {"ωB97M-V": 82.7, "PBE0-D3(BJ)": 67.9, "r²SCAN-D4": 60.3, "ωB97M(2)": 93.6}, "agreement": "The 4 values agree on its sign. They span 33 kJ/mol, or 40% of ωB97M-V's.", "its_parts_kJ_per_mol": {"ωB97M-V electronic energy": 79.8, "spin–orbit shift": 0.0, "PBE0-D3(BJ) zero-point energy": 7.6, "heating to 298 K": -4.7}, "PBE0-D3(BJ)_entropy_at_298_K_J_per_mol_K": -155, "ωB97M-V_Gibbs_energy_at_1_bar_kJ_per_mol": {"298 K": 129, "500 K": 161, "700 K": 193}, "D3(BJ)_dispersion's_part_of_PBE0's_value_kJ_per_mol": -8.4}, "saddle_in_PBE0-D3(BJ)": {"imaginary_wavenumber_cm⁻¹": 134, "breaking": [{"bond": "O–H", "length_Å": 1.002, "order": 0.67}, {"bond": "Co–N", "length_Å": 2.85, "order": 0.05}], "forming": [{"bond": "N–H", "length_Å": 1.651, "order": 0.19}, {"bond": "Co–O", "length_Å": 2.777, "order": 0.07}], "moving_hydrogen's_intrinsic_charge_e": 0.34, "centre's_intrinsic_charge_e": 1.26, "atoms_Å": "Co 0.000 0.000 0.000; C -4.601 -1.811 1.422; C -4.183 -0.605 0.585; C -4.627 -0.822 -0.856; N -2.748 -0.390 0.647; C -2.178 0.130 1.702; C -2.991 0.614 2.883; N -0.844 0.262 1.730; C -0.202 0.791 2.925; C 0.246 2.234 2.729; C 0.930 -0.076 3.462; H -4.092 -2.704 1.053; H -4.336 -1.687 2.472; H -5.679 -1.980 1.358; H -4.729 0.278 0.949; H -5.713 -0.920 -0.901; H -4.336 0.012 -1.496; H -4.179 -1.727 -1.266; H -2.846 -0.031 3.752; H -4.051 0.620 2.653; H -2.705 1.627 3.171; H -0.944 0.798 3.723; H -0.611 2.893 2.581; H 0.805 2.594 3.596; H 0.882 2.309 1.849; H 1.204 0.272 4.460; H 0.621 -1.118 3.537; H 1.813 -0.017 2.833; C 2.622 2.379 -0.662; C 3.045 1.182 0.167; C 3.723 1.641 1.456; N 1.927 0.297 0.423; C 2.076 -1.006 0.626; C 3.369 -1.691 0.929; N 0.919 -1.608 0.538; C 0.679 -2.994 0.881; C 0.748 -3.896 -0.345; C -0.653 -3.159 1.592; H 1.833 2.937 -0.159; H 2.243 2.064 -1.633; H 3.471 3.047 -0.818; H 3.801 0.642 -0.421; H 3.048 2.250 2.057; H 4.608 2.239 1.224; H 4.040 0.793 2.065; H 3.512 -1.755 2.011; H 3.377 -2.702 0.528; H 4.213 -1.143 0.514; H 1.466 -3.300 1.582; H -0.020 -3.593 -1.057; H 0.576 -4.937 -0.061; H 1.724 -3.836 -0.831; H -1.473 -2.895 0.926; H -0.781 -4.197 1.905; H -0.714 -2.518 2.471; C 0.245 -1.400 -3.860; C 1.103 -0.409 -3.079; C 2.397 -1.073 -2.641; N 0.391 0.154 -1.953; C -0.246 1.309 -1.997; C -0.368 2.150 -3.229; N -0.702 1.601 -0.794; C -1.556 2.687 -0.375; C -0.873 4.050 -0.416; C -2.910 2.708 -1.077; H -0.689 -0.941 -4.193; H 0.778 -1.754 -4.746; H 0.000 -2.263 -3.240; H 1.370 0.408 -3.762; H 2.917 -1.489 -3.506; H 3.060 -0.362 -2.151; H 2.183 -1.885 -1.947; H -1.024 2.999 -3.074; H 0.617 2.529 -3.515; H -0.747 1.561 -4.065; H -1.763 2.470 0.674; H 0.032 4.048 0.191; H -0.598 4.342 -1.431; H -1.542 4.816 -0.020; H -2.836 2.987 -2.129; H -3.370 1.725 -1.010; H -3.569 3.432 -0.593; O -1.638 -1.848 -1.270; H -2.083 -1.293 -0.565; H -1.506 -1.254 -2.009"}}, "rates": {"method": "Transition-state theory for this one path, with no tunnelling or recrossing, for a free precursor molecule in 100 Pa of the co-reactant. It's capped where the step or its reverse would outrun the collisions of hard spheres 5 Å across. Where the two bind by over about 90 kJ/mol, most of the precursor can be held as their complex, and reacts more slowly than this. No saddle in the product's spin was searched, nor the crossing to it, so the real rate may be higher or lower by powers of ten. It's the forward rate alone, in the high-pressure limit, so a small molecule at a reactor's pressure can be far slower, and a surface far faster. The rates aren't checked against measurements, and an error of 10 kJ/mol changes one 8-fold at 300 °C. The methods share their entropies, whose error can be tenfold too, and isn't in the spread.", "200 °C": {"log10_of_the_rate_per_s": {"ωB97M-V": -7.3, "PBE0-D3(BJ)": -5.7, "r²SCAN-D4": -4.8, "ωB97M(2)": -8.5}, "spread_across_methods_in_powers_of_ten": 3.7, "in_ωB97M-V": {"set_by": "the saddle", "ΔH_kJ_per_mol": 83, "log10_of_the_prefactor_of_exp(−ΔH/RT)_per_s": 1.8}}, "300 °C": {"log10_of_the_rate_per_s": {"ωB97M-V": -5.6, "PBE0-D3(BJ)": -4.3, "r²SCAN-D4": -3.6, "ωB97M(2)": -6.6}, "spread_across_methods_in_powers_of_ten": 3.0, "in_ωB97M-V": {"set_by": "the saddle", "ΔH_kJ_per_mol": 83, "log10_of_the_prefactor_of_exp(−ΔH/RT)_per_s": 1.9}}, "400 °C": {"log10_of_the_rate_per_s": {"ωB97M-V": -4.5, "PBE0-D3(BJ)": -3.3, "r²SCAN-D4": -2.7, "ωB97M(2)": -5.3}, "spread_across_methods_in_powers_of_ten": 2.6, "in_ωB97M-V": {"set_by": "the saddle", "ΔH_kJ_per_mol": 83, "log10_of_the_prefactor_of_exp(−ΔH/RT)_per_s": 2.0}}}, "species": [{"species": "Co(iPr-amd)3", "name": "tris(N,N'-diisopropylacetamidinato)cobalt", "formula": "C24H51CoN6", "spin": "singlet", "spins_tried": ["singlet", "triplet", "quintet"], "electronic_energies_of_other_low_spins_over_this_one_kJ_per_mol": {"triplet": {"ωB97M-V": 64.5, "PBE0-D3(BJ)": 38.1, "r²SCAN-D4": 52.3, "ωB97M(2)": 100.7}}, "starts_relaxed": {"by the learned potential": 114, "by DFT, until clearly higher": 4}, "in_PBE0-D3(BJ)": {"bonds_to_the_centre": [{"ligand": "iPr-amd", "count": 3, "binds": "by 2 of its 2 possible donor atoms", "distances_Å": {"Co–N": [1.933, 1.992]}, "sum_of_those_bonds'_orders": 0.86, "ligand's_intrinsic_charge_e": -0.39}], "angles_degrees": {"N–Co–N": [67, 90, 91, 93, 98, 100, 101, 103, 104, 105, 161, 163, 167]}, "centre's_charge_e": {"intrinsic": 1.17, "Bader": 1.34}, "dipole_moment_D": 0.39, "highest_filled_level_eV": -5.16, "orbital_gap_eV": 4.81, "zero_point_energy_kJ_per_mol": 1936.5, "entropy_at_298_K_J_per_mol_K": 936, "strongest_harmonic_infrared_bands_[cm⁻¹,km/mol]": [[1208, 200], [1262, 194], [1570, 207], [1609, 289], [1621, 676]], "atoms_Å": "Co 0.000 0.000 0.000; C -3.730 -2.114 0.232; C -3.176 -0.788 -0.283; C -3.041 -0.842 -1.791; N -1.914 -0.444 0.331; C -1.813 0.020 1.564; C -2.945 0.178 2.532; N -0.566 0.344 1.816; C -0.069 0.894 3.048; C 0.336 2.353 2.874; C 1.089 0.070 3.595; H -3.062 -2.935 -0.035; H -3.838 -2.114 1.318; H -4.711 -2.315 -0.206; H -3.920 -0.009 -0.051; H -4.005 -1.073 -2.248; H -2.680 0.104 -2.191; H -2.328 -1.613 -2.077; H -2.932 -0.626 3.271; H -3.906 0.151 2.022; H -2.867 1.124 3.069; H -0.874 0.855 3.792; H -0.532 2.982 2.670; H 0.832 2.734 3.769; H 1.020 2.443 2.029; H 1.446 0.492 4.537; H 0.779 -0.959 3.773; H 1.912 0.063 2.883; C 2.755 2.160 -0.885; C 3.120 0.967 -0.024; C 3.805 1.432 1.258; N 1.964 0.140 0.236; C 2.041 -1.158 0.475; C 3.304 -1.927 0.714; N 0.841 -1.687 0.462; C 0.522 -3.061 0.736; C -0.111 -3.717 -0.483; C -0.387 -3.191 1.952; H 1.989 2.762 -0.397; H 2.359 1.839 -1.848; H 3.634 2.783 -1.059; H 3.859 0.382 -0.592; H 3.143 2.078 1.837; H 4.713 1.996 1.025; H 4.083 0.588 1.892; H 4.183 -1.333 0.479; H 3.369 -2.230 1.761; H 3.327 -2.832 0.105; H 1.452 -3.598 0.962; H -0.985 -3.143 -0.794; H -0.425 -4.740 -0.263; H 0.588 -3.745 -1.320; H -1.316 -2.647 1.782; H -0.627 -4.240 2.142; H 0.092 -2.780 2.840; C -0.180 -1.569 -3.780; C 0.770 -0.570 -3.130; C 2.091 -1.247 -2.792; N 0.184 0.070 -1.977; C -0.259 1.311 -1.989; C -0.391 2.144 -3.228; N -0.518 1.703 -0.757; C -1.321 2.813 -0.308; C -0.590 4.151 -0.373; C -2.704 2.898 -0.950; H -1.113 -1.090 -4.077; H 0.278 -2.011 -4.668; H -0.419 -2.375 -3.085; H 0.990 0.200 -3.880; H 2.518 -1.707 -3.685; H 2.810 -0.532 -2.393; H 1.935 -2.025 -2.045; H -0.837 3.110 -3.014; H 0.594 2.321 -3.666; H -0.998 1.634 -3.979; H -1.494 2.605 0.751; H 0.346 4.104 0.184; H -0.355 4.438 -1.400; H -1.204 4.942 0.063; H -2.660 3.161 -2.008; H -3.224 1.945 -0.860; H -3.302 3.662 -0.448"}}, {"species": "H2O", "name": "water", "formula": "H2O", "smiles": "O", "spin": "singlet"}, {"species": "Co(OH)(iPr-amd)2", "name": "bis(N,N'-diisopropylacetamidinato)(hydroxo)cobalt", "formula": "C16H35CoN4O", "spin": "triplet", "⟨S²⟩_in_ωB97M-V": 2.029, "spins_tried": ["singlet", "triplet", "quintet"], "electronic_energies_of_other_low_spins_over_this_one_kJ_per_mol": {"quintet": {"ωB97M-V": 27.6, "PBE0-D3(BJ)": 15.4, "r²SCAN-D4": 30.4, "ωB97M(2)": 63.3}, "broken-symmetry singlet (a mixture of spins, with ⟨S²⟩ = 0.43 in ωB97M-V)": {"ωB97M-V": 17.8, "PBE0-D3(BJ)": 26.3, "r²SCAN-D4": 9.5, "ωB97M(2)": -4.2}}, "starts_relaxed": {"by the learned potential": 202, "by DFT, until clearly higher": 6}, "in_PBE0-D3(BJ)": {"bonds_to_the_centre": [{"ligand": "OH", "count": 1, "distances_Å": {"Co–O": 1.786}, "bond_order": 0.67, "relaxed_force_constant_N_per_m": 293, "ligand's_intrinsic_charge_e": -0.53}, {"ligand": "iPr-amd", "count": 1, "binds": "by 2 of its 2 possible donor atoms", "distances_Å": {"Co–N": [1.937, 1.937]}, "sum_of_those_bonds'_orders": 0.85, "ligand's_intrinsic_charge_e": -0.37}, {"ligand": "iPr-amd", "count": 1, "binds": "by 2 of its 2 possible donor atoms", "distances_Å": {"Co–N": [1.943, 2.09]}, "sum_of_those_bonds'_orders": 0.78, "ligand's_intrinsic_charge_e": -0.45}], "angles_degrees": {"N–Co–N": [65, 68, 100, 103, 116, 170], "N–Co–O": [93, 96, 103, 156]}, "centre's_charge_e": {"intrinsic": 1.35, "Bader": 1.44}, "centre's_intrinsic_spin_population": 1.81, "dipole_moment_D": 2.87, "highest_filled_level_eV": -5.44, "orbital_gap_eV": 3.84, "zero_point_energy_kJ_per_mol": 1321.7, "entropy_at_298_K_J_per_mol_K": 774, "strongest_harmonic_infrared_bands_[cm⁻¹,km/mol]": [[1461, 154], [1521, 198], [1594, 360], [1632, 271], [3129, 217]], "atoms_Å": "Co 0.000 0.000 0.000; O -0.782 1.515 -0.534; H -1.611 1.641 -0.071; C 1.071 -3.554 0.876; C 1.788 -2.291 1.337; C 1.470 -1.991 2.790; N 1.472 -1.153 0.508; C 2.128 -0.856 -0.618; C 3.409 -1.496 -1.042; N 1.459 0.057 -1.273; C 1.808 0.772 -2.471; C 2.148 2.219 -2.132; C 0.660 0.699 -3.467; H -0.008 -3.401 0.908; H 1.341 -3.806 -0.151; H 1.329 -4.402 1.515; H 2.869 -2.474 1.267; H 2.027 -1.119 3.136; H 0.405 -1.785 2.904; H 1.730 -2.840 3.424; H 4.162 -1.385 -0.260; H 3.791 -1.053 -1.957; H 3.261 -2.565 -1.207; H 2.689 0.303 -2.926; H 2.408 2.777 -3.034; H 2.991 2.266 -1.441; H 1.286 2.691 -1.658; H -0.240 1.115 -3.012; H 0.459 -0.333 -3.756; H 0.897 1.269 -4.368; C -2.826 1.294 2.576; C -1.593 0.401 2.693; C -0.400 1.227 3.146; N -1.263 -0.258 1.454; C -1.986 -1.172 0.823; C -3.209 -1.821 1.396; N -1.470 -1.444 -0.351; C -2.113 -2.234 -1.366; C -1.064 -2.950 -2.200; C -2.991 -1.350 -2.247; H -3.077 1.736 3.543; H -2.635 2.111 1.876; H -3.696 0.740 2.222; H -1.793 -0.356 3.467; H -0.614 1.727 4.092; H 0.483 0.603 3.273; H -0.173 1.989 2.397; H -3.190 -2.895 1.207; H -3.277 -1.657 2.470; H -4.112 -1.422 0.930; H -2.755 -2.997 -0.901; H -0.371 -2.221 -2.624; H -0.489 -3.647 -1.591; H -1.527 -3.504 -3.019; H -2.382 -0.572 -2.710; H -3.766 -0.857 -1.657; H -3.476 -1.933 -3.034"}}, {"species": "HiPr-amd", "name": "N,N'-diisopropylacetamidine", "formula": "C8H18N2", "smiles": "CC(=NC(C)C)NC(C)C", "spin": "singlet"}], "notes_on_the_results": {"doubts": ["The methods disagree on the spin of Co(OH)(iPr-amd)2: the broken-symmetry singlet (a mixture of spins, with ⟨S²⟩ = 0.43 in ωB97M-V) is lower in ωB97M(2). Every value is for the triplet.", "In ωB97M-V, the saddle is a mixture of spins (⟨S²⟩ is 0.29, against 0.00 for a pure singlet), and its energy isn't corrected for that.", "The DFT code warned of the saddle in r²SCAN-D4 (changed spin), so that method's value is less sure."]}, "run_times": ["search over shapes, conformers and spins, with the learned potential OrbMol-v2, 4 runs (3 to 82 atoms): 13 to 6,043 s each on 4 vCPUs (AMD EPYC).", "PBE0-D3(BJ) relaxations and vibrations, in the DFT code (82 atoms): 533 s on one H200.", "single points in four functionals, with PBE0's charges and bond orders, in the DFT code, 3 runs (82 to 85 atoms): 163 to 259 s each on one H200.", "PBE0-D3(BJ) relaxations and vibrations, in the DFT code (3 atoms): 7 s on 4 vCPUs (AMD EPYC).", "single points in four functionals, with PBE0's charges and bond orders, in the DFT code (3 atoms): 13 s on 4 vCPUs (AMD EPYC).", "PBE0-D3(BJ) relaxations and vibrations, in the DFT code (57 atoms): 14,196 s on 32 vCPUs (Intel Xeon).", "single points in four functionals, with PBE0's charges and bond orders, in the DFT code, 3 runs (57 atoms): 982 to 1,442 s each on 32 vCPUs (AMD EPYC, Intel Xeon).", "PBE0-D3(BJ) relaxations and vibrations, in the DFT code (28 atoms): 95 s on 16 vCPUs (AMD EPYC).", "single points in four functionals, with PBE0's charges and bond orders, in the DFT code (28 atoms): 60 s on 16 vCPUs (AMD EPYC).", "search for the saddle point, with the learned potential OrbMol-v2 (85 atoms): 5,730 s on 4 vCPUs (Intel Xeon).", "PBE0-D3(BJ) saddle search and vibrations, in the DFT code (85 atoms): 233 s on one H200."]}